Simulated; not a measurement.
{"formula": "Zr12InAl3", "space_group": "P4/mmm", "property": "optical response and colour of a metal", "method": {"name": "r²SCAN", "program": "dft", "known_error": "In our tests on 21 metals, its reflectance near 633 nm missed the measured one by 4 percentage points in the median, but by 19 to 28 in copper, TiN and AuAl₂, and in an earlier test by 38 in VN."}, "notes": ["The spectrum is that of independent particles, without local fields or spin–orbit coupling. The free electrons' damping isn't calculated, but taken as 0.1 eV. The transitions between bands are smeared by 0.1 eV, and their lifetimes, which would smooth peaks and dips, are left out.", "A reflectance is a flat surface's at normal incidence, and the colour is that of its mirror reflection in daylight. They and ε are means over polarisations. The film is free-standing and has that mean ε, and the sunlight is AM1.5G. The sphere is far smaller than the wavelength, and a value for a range is a mean over photon energy. The dip is the lowest clear local minimum from 390 to 750 nm, and its place is only rough.", "The lowest plasmon is taken as the first energy at which ε₁ rises through zero with an ε₂ under 2, or under 5 if that zero is sharp. The strongest peak of energy loss can lie far higher. Over 8 eV ε₁ often grazes zero, so the plasmon can be many eV wide, and another zero could have counted. Its energy hasn't been tested against measurement."], "structure": {"cell": {"a": 4.401, "c": 17.59}, "sites": [["Zr", "1a", 0, 0, 0], ["Zr", "1b", 0, 0, 0.5], ["Zr", "2g", 0, 0, 0.2525], ["Zr", "4i", 0, 0.5, 0.1296], ["Zr", "4i", 0, 0.5, 0.3762], ["In", "1c", 0.5, 0.5, 0], ["Al", "1d", 0.5, 0.5, 0.5], ["Al", "2h", 0.5, 0.5, 0.2521]], "relaxed_in": "r²SCAN", "starting_structure": "a calculated one from the Alexandria database"}, "values": {"unscreened_plasma_energy_of_free_electrons_eV": 3.39, "least_unscreened_plasma_energy_over_polarisations_eV": 3.26, "polarisation_of_plasmon_and_onset": "none, as they are those of the mean ε", "lowest_plasmon_eV": 15.97, "interband_onset_eV": null, "reflectance_percent": {"450 nm": 57, "550 nm": 58, "633 nm": 53, "650 nm": 54}, "permittivity_at_633_nm": {"ε1": 1.3, "ε2": 21}, "dip_in_reflectance": {"wavelength_nm": 630, "reflectance_percent": 53}, "interband_ε2": {"0.5 eV": 72, "0.75 eV": 64, "1 eV": 51, "1.25 eV": 38, "1.5 eV": 31, "2 eV": 21, "3 eV": 15, "5 eV": 5.4}, "colour_CIELAB": {"L*": 80, "a*": -3, "b*": 0, "C*": 3}, "sunlight_absorbed_by_an_opaque_piece_percent": 38, "daylight_through_a_10_nm_film_percent": 19, "width_of_hyperbolic_range_eV": 0.0, "absorption_of_a_small_sphere_in_water_um2_per_um3": {"400 to 700 nm": 14, "700 to 1350 nm": 4.3}, "mean_interband_ε2_from_800_to_2500_nm": 50}, "ground_state": {"method": "r²SCAN", "program": "dft", "energy_above_hull_meV_per_atom": 1, "magnetic_order": "none"}, "notes_on_the_results": {"notes": ["The free electrons' plasma energy is 3.39 eV (3.5 across c and 3.3 along c). The mean ε₁ first rises through zero at 0.63 eV, but with an ε₂ of 70 that is too damped to count as a plasmon. The lowest zero that is sharp, or has little loss, is the plasmon at 15.97 eV.", "Up to 8 eV, the mean ε₂ of the transitions between bands has local peaks of 6.8 at 5.4 eV and 9.2 at 6.9 eV. It is already over 1 at 0.3 eV, the lowest energy that is looked at, so no onset is given. A clear window, in which it stays under 1 just above the plasmon, is looked for only where the plasmon lies under 5 eV.", "Between 0.5 and 5 eV, a small sphere of it in water absorbs with its most prominent peak at 4.96 eV, where its cross-section for each volume is 98 μm² per μm³ and ε is −2.9 + 5.3i. The sphere's plasmon needs ε₁ near −3.5 and a small ε₂."]}, "run_times": {"this_property": ["r²SCAN single point with independent-particle optics (16 atoms, 196 k-points, 98-point k-mesh for the optics, 242 bands, k·p interpolation between the k-points): 3.0 min on 4 vCPUs (AMD EPYC)."]}}